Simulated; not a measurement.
{"formula": "SrCa7Mn8O21", "space_group": "P1", "property": "relaxed structure and formation energy", "method": {"name": "r²SCAN+U (U = 1.7 eV on Mn)", "program": "dft", "known_error": "On oxides and halides with a U in our tests, it missed measured formation enthalpies by 0.03 eV per atom and volumes by 1% on average. Its competing phases and elements may have used any of our builds. Put on one zero, their energies agreed within 0.13 meV per atom in nine of ten, but about one magnetic run in fifty ended in another state."}, "notes": ["The hull is built from a list of measured and predicted phases of these elements, in the same method. Most of those were relaxed by a learned potential and then loosely by DFT, which in a few left the potential's cell as it was.", "The energies of the metals with a U, and of O₂, F₂ and Cl₂, each have a shift that is fitted to measured formation enthalpies.", "The states at the Fermi level are averaged over about 0.1 eV.", "A label such as Ca1 counts that element's sites, in the structure's order.", "The formation energy is relative to fcc Sr (ferromagnetic in r²SCAN, unlike the real metal; the moments lower that metal by about 8 meV per Sr atom), fcc Ca, Mn's fitted energy and O₂'s fitted energy.", "r²SCAN+U can choose the wrong magnetic order, or give one to a crystal that really has none."], "caution": "Some of these results are doubtful; see the notes after them.", "values": {"formation_energy_eV_per_atom": -2.534, "energy_above_hull_meV_per_atom": 95, "band_gap_eV": 0.0, "states_at_fermi_level_per_eV_per_atom": 0.1, "unenhanced_sommerfeld_coefficient_mJ_per_K2_per_mol_of_atoms": 0.23, "density_g_per_cm3": 4.34, "volume_Å3_per_atom": 11.83, "magnetic_order": "ferromagnetic", "kind_of_order_is_decided_in_this_method": false, "net_moment_μB_per_formula_unit": 30.0, "dimensions_of_bonding": 3, "is_polar": true, "nearest_neighbours_Å": {"Mn–O": 1.83, "Ca–O": 2.23, "Sr–O": 2.47}, "neighbours": {"Sr": "10 O at 2.47 to 3.16 Å", "Ca1 and Ca7": "7 O at 2.28 to 2.58 Å [1 more O at 2.96 to 3.01 Å]", "Ca2": "11 O at 2.38 to 3.17 Å and 1 Mn at 3.05 Å [1 more O at 3.66 Å]", "Ca3": "10 O at 2.36 to 3.14 Å and 1 Mn at 3.06 Å [2 more O at 3.32 to 3.39 Å]", "Ca4": "9 O at 2.35 to 2.89 Å [2 more O at 3.19 to 3.28 Å]", "Ca5 and Ca6": "8 O at 2.23 to 2.97 Å [more O from 3.07 Å]", "Mn1 and Mn8": "6 O at 1.90 to 2.11 Å [MnO₆ octahedron, uneven bonds, angles 82 to 96°]", "Mn2 and Mn6": "5 O at 1.85 to 1.96 Å [MnO₅ square pyramid]", "Mn3": "6 O at 1.88 to 2.02 Å [MnO₆ octahedron, angles 85 to 94°]", "Mn4 and Mn7": "5 O at 1.90 to 2.06 Å [MnO₅ square pyramid]", "Mn5": "4 O (1 at 1.83, 1 at 1.85 and 2 at 1.88 Å) [MnO₄, with angles of 91 to 154°]", "O1 and O14": "2 Mn at 1.88 to 1.96 Å (156 to 157° apart), 2 Ca at 2.33 to 2.49 Å and 1 Sr at 2.76 to 2.89 Å", "O2, O3 and O6": "2 Mn at 1.89 to 2.06 Å (148 to 157° apart) and 3 Ca at 2.32 to 2.71 Å", "O4 and O11": "2 Mn at 1.85 to 1.97 Å (159 to 168° apart) and 4 Ca at 2.38 to 2.88 Å", "O5, O17 and O19": "2 Mn at 1.85 to 2.06 Å (149 to 157° apart), 2 Ca (1 at 2.28 to 2.42 and 1 at 2.77 to 3.07 Å) and 1 Sr at 2.47 to 2.63 Å", "O7": "2 Mn at 1.92 and 2.02 Å (169° apart), 3 Ca (1 at 2.37, 1 at 2.68 and 1 at 2.69 Å) and 1 Sr at 2.59 Å", "O8 and O15": "2 Mn at 1.89 to 2.06 Å (166 to 169° apart), 3 Ca at 2.42 to 2.97 Å and 1 Sr at 2.66 to 2.83 Å", "O9": "2 Mn at 1.91 and 1.94 Å (162° apart), 3 Ca (1 at 2.37, 1 at 2.49 and 1 at 2.57 Å) and 1 Sr at 3.16 Å", "O10": "2 Mn at 1.93 and 1.95 Å (156° apart) and 2 Ca at 2.40 Å", "O12": "2 Mn at 1.90 and 1.94 Å (161° apart) and 4 Ca (2 at 2.36 to 2.54 and 2 at 2.86 to 3.07 Å)", "O13": "2 Mn at 1.83 and 2.04 Å and 2 Ca at 2.23 and 2.35 Å", "O16 and O18": "2 Mn at 1.88 to 1.99 Å (149 to 151° apart) and 3 Ca (2 at 2.34 to 2.54 and 1 at 2.89 to 3.11 Å)", "O20": "2 Mn at 1.87 and 2.11 Å (149° apart) and 3 Ca (1 at 2.34, 1 at 2.47 and 1 at 2.67 Å)", "O21": "2 Mn at 1.90 and 1.94 Å (151° apart), 1 Ca at 2.40 Å and 1 Sr at 2.58 Å"}, "shortest_distances_of_other_pairs_Å": {"Ca–Mn": 3.02, "Sr–Mn": 3.18, "Mn–Mn": 3.42, "Ca–Ca": 3.53, "Sr–Ca": 3.68}, "lowest_mixture_of_other_formulas": [{"formula": "CaMn2O4", "space_group": "Pbcm", "share_of_atoms": 0.568, "formation_energy_eV_per_atom": -2.469}, {"formula": "Ca2MnO4", "space_group": "I4_1/acd", "share_of_atoms": 0.27, "formation_energy_eV_per_atom": -2.784, "structure_is_from": "the Materials Project"}, {"formula": "Sr7Mn4O15", "space_group": "P2_1/c", "share_of_atoms": 0.1, "formation_energy_eV_per_atom": -2.709, "structure_is_from": "the Materials Project"}, {"formula": "CaO", "space_group": "Fm-3m", "share_of_atoms": 0.062, "formation_energy_eV_per_atom": -3.293, "structure_is_from": "the Materials Project"}], "energy_above_that_mixture_meV_per_atom": 95}, "structure": {"cell": {"a": 7.513, "b": 7.508, "c": 7.771, "alpha": 89.99, "beta": 86.58, "gamma": 89.75}, "sites": [["Sr", "1a", -0.0028, 0.0006, 0.0042], ["Ca", "1a", 0.0312, 0.9949, 0.5205], ["Ca", "1a", 0.4874, 0.5007, 0.0287], ["Ca", "1a", 0.4854, 0.9728, 0.0181], ["Ca", "1a", 0.486, 0.4902, 0.516], ["Ca", "1a", 0.5004, 0.9635, 0.4942], ["Ca", "1a", 1.0037, 0.507, 1.0093], ["Ca", "1a", 0.9976, 0.5166, 0.5051], ["Mn", "1a", 0.2396, 0.2471, 0.2682], ["Mn", "1a", 0.2551, 0.7402, 0.2664], ["Mn", "1a", 0.2545, 0.7423, 0.7623], ["Mn", "1a", 0.2735, 0.2429, 0.7563], ["Mn", "1a", 0.7283, 0.2489, 0.7633], ["Mn", "1a", 0.7433, 0.7418, 0.2553], ["Mn", "1a", 0.7461, 0.2491, 0.2464], ["Mn", "1a", 0.7602, 0.747, 0.7488], ["O", "1a", 0.0073, 0.6984, 0.7726], ["O", "1a", 0.1904, 0.4992, 0.2379], ["O", "1a", 0.194, 0.2793, 0.5297], ["O", "1a", 0.239, 0.7207, 0.5107], ["O", "1a", 0.2191, 0.9946, 0.7403], ["O", "1a", 0.2999, 0.4938, 0.7924], ["O", "1a", 0.2486, 0.766, 0.0211], ["O", "1a", 0.2758, 0.2182, 0.0054], ["O", "1a", 0.2774, 0.9923, 0.2922], ["O", "1a", 0.4934, 0.2996, 0.2686], ["O", "1a", 0.5008, 0.697, 0.2744], ["O", "1a", 0.5098, 0.7858, 0.7449], ["O", "1a", 0.526, 0.2126, 0.6475], ["O", "1a", 0.6987, 0.9974, 0.228], ["O", "1a", 0.7463, 0.7196, 0.0122], ["O", "1a", 0.7365, 0.4898, 0.6949], ["O", "1a", 0.8058, 0.01, 0.7565], ["O", "1a", 0.8014, 0.4976, 0.2833], ["O", "1a", 0.796, 0.2864, 0.9857], ["O", "1a", 0.8083, 0.7843, 0.4806], ["O", "1a", 0.9879, 0.1895, 0.2816]], "relaxed_in": "r²SCAN+U (U = 1.7 eV on Mn)", "before_relaxation": {"source": "a calculated one from the Materials Project", "space_group": "P1", "cell": {"a": 7.67, "b": 7.712, "c": 7.804, "alpha": 90, "beta": 86.55, "gamma": 89.94}, "sites": [["Sr", "1a", 0, 0, 0], ["Ca", "1a", 0.0344, 0.9892, 0.5238], ["Ca", "1a", 0.4618, 0.5068, 0.0335], ["Ca", "1a", 0.4839, 0.9813, 0.0318], ["Ca", "1a", 0.4973, 0.4972, 0.5151], ["Ca", "1a", 0.5014, 0.9752, 0.5046], ["Ca", "1a", 0.9869, 0.5126, 0.9946], ["Ca", "1a", 0.9988, 0.5085, 0.4938], ["Mn", "1a", 0.2354, 0.2456, 0.268], ["Mn", "1a", 0.2538, 0.7407, 0.2674], ["Mn", "1a", 0.2571, 0.7421, 0.7591], ["Mn", "1a", 0.2759, 0.2451, 0.7548], ["Mn", "1a", 0.7326, 0.2498, 0.7672], ["Mn", "1a", 0.7388, 0.7409, 0.2566], ["Mn", "1a", 0.7449, 0.2474, 0.245], ["Mn", "1a", 0.7626, 0.7473, 0.7451], ["O", "1a", 0.0086, 0.7383, 0.7912], ["O", "1a", 0.1835, 0.5025, 0.2237], ["O", "1a", 0.1955, 0.2805, 0.5267], ["O", "1a", 0.2224, 0.7113, 0.5099], ["O", "1a", 0.2467, 0.9961, 0.7272], ["O", "1a", 0.2678, 0.4919, 0.8037], ["O", "1a", 0.2688, 0.7735, 0.0172], ["O", "1a", 0.2752, 0.2089, 0.0056], ["O", "1a", 0.2781, 0.9897, 0.2983], ["O", "1a", 0.4911, 0.3006, 0.2621], ["O", "1a", 0.4967, 0.6948, 0.2818], ["O", "1a", 0.513, 0.7504, 0.7117], ["O", "1a", 0.5278, 0.2334, 0.6481], ["O", "1a", 0.6929, 0.9961, 0.2378], ["O", "1a", 0.7338, 0.7212, 0.0119], ["O", "1a", 0.7729, 0.4863, 0.7062], ["O", "1a", 0.7921, 0.0114, 0.7477], ["O", "1a", 0.7927, 0.4943, 0.2847], ["O", "1a", 0.8171, 0.271, 0.9886], ["O", "1a", 0.825, 0.7766, 0.4763], ["O", "1a", 0.9846, 0.1848, 0.2908]]}}, "notes_on_the_results": {"notes": ["DFT reaches this structure both by itself and after a learned potential has taken the relaxation's first steps. No distortion of lower symmetry was looked for, except any that an order of spins or orbitals brings, so the crystal may be unstable against one.", "Through its 10 O, Sr shares faces with 3 Ca and 4 Mn, edges with 3 Ca and 4 Mn, and corners with 8 Ca. Through its 7 to 11 O, each Ca shares faces with 0 to 2 Sr, 0 to 5 Ca and 1 to 6 Mn, edges with 0 to 2 Sr, 1 to 4 Ca and 2 to 6 Mn, and corners with 0 to 4 Sr, 5 to 9 Ca and 0 to 3 Mn. Through its 4 to 6 O, each Mn shares faces with 0 to 1 Sr and 0 to 5 Ca, edges with 0 to 1 Sr and 2 to 5 Ca, and corners with 0 to 5 Ca and 4 to 6 Mn (Mn–O–Mn 124 to 169°).", "No other structure of this formula was found to lie lower.", "The magnetic order is undecided, since the lowest states are too close to rank with confidence.", "Occupations of the d shells' natural orbitals, out of 1 for each spin, with U = 1.7 eV on Mn: Mn1, majority 1.00, 0.99 × 2, 0.74, 0.53 and minority 0.25, 0.21, 0.10 × 2, 0.09; Mn2, majority 1.00, 0.99 × 2, 0.82, 0.58 and minority 0.25, 0.17, 0.11 × 2, 0.10; Mn3, majority 1.00, 0.99 × 2, 0.68, 0.53 and minority 0.27, 0.22, 0.11 × 2, 0.10; Mn4, majority 1.00, 0.99 × 2, 0.95, 0.53 and minority 0.24, 0.14, 0.10, 0.09 × 2. Other sites are left out.", "The electrons with a U may settle in several states, and this is the lowest that a search found in this cell.", "The crystal comes out as a metal with its U, which suits insulators: a U favours moments, and an order of charges or orbitals that would open a gap can be missed."]}, "run_times": {"relaxation_and_ground_state": ["The learned potential PET-OMat, first guess at the structure, which DFT may not use (37 atoms): 15 s on 4 vCPUs (AMD EPYC).", "r²SCAN+U single point, 73 runs (spin-polarised): from 14 s (37 atoms, 16 k-points, light settings) to 6.4 min (74 atoms, 40 k-points, light settings) on 16 vCPUs, summing to 2.5 h.", "r²SCAN+U search for the lowest filling of the orbitals, 3 runs (37 atoms, 8 k-points, spin-polarised, light settings): 39 to 85 s each on 4 vCPUs (AMD EPYC), summing to 3.2 min.", "r²SCAN+U search for the lowest filling of the orbitals (37 atoms, 8 k-points, spin-polarised, light settings): 79 s on 16 vCPUs (Intel Xeon).", "r²SCAN+U relaxation, 10 runs (spin-polarised): from 78 s (37 atoms, 36 k-points, 6 steps) to 17 min (74 atoms, 50 k-points, 13 steps) on 16 vCPUs, summing to 75 min.", "r²SCAN+U single point with band energies, 4 runs (37 atoms, 224 k-points, spin-polarised): from 3.0 min (bands at 15 k-points) to 12 min (bands at 147 k-points) on 16 vCPUs, summing to 23 min.", "Together these used 67 vCPU-hours."]}}